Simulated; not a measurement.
{"reaction": "Ge2H6 + H2O → GeH2(GeH3)(OH) + H2", "what": "Exchange of H in digermane with H2O, in the gas", "ligands": {"GeH3": "germyl", "OH": "hydroxo"}, "about": "Each species is calculated as one uncharged molecule in vacuum, in its lowest form found, whatever its form in a real solid, liquid or vapour. Molecules are chosen to fill series, and some have never been made.", "series": ["Exchange of H in GeH3(GeH3) with a co-reactant, in the gas"], "method": {"program": "The DFT code, in Gaussian basis sets, with all electrons and scalar relativity (X2C).", "structures": "Shapes, conformers and spins were searched with the learned potential OrbMol-v2. The lowest few of each spin were then relaxed in PBE0-D3(BJ), which also gave the harmonic vibrations. That used x2c-TZVPPall on C and H, and the energies' basis on other atoms.", "energies": "Single points on those structures, each with a search for lower electronic states, in x2c-TZVPPall (quadruple zeta from K on) with added diffuse functions, and with no counterpoise correction. Open shells are unrestricted, and so is a singlet where that lowers it. Each species has the spin that is lowest in ωB97M-V, which is the main method. ωB97M(2) is a double hybrid.", "CCSD(T)": "On restricted Hartree–Fock orbitals, in x2c-TZVPPall, plus MP2's change on going to x2c-QZVPPall with added diffuse functions. Hf to Hg instead have cc-pwCVTZ-PP and cc-pwCVQZ-PP, with core potentials. The valence is correlated, with any shells just under it, and the rest is frozen. It isn't extrapolated to a complete basis.", "thermal_terms": "An ideal gas at 1 bar, of rigid rotors with PBE0-D3(BJ)'s unscaled harmonic vibrations. The entropy of modes under about 100 cm⁻¹ is damped by Grimme's formula. Only one conformer counts, so entropies and free energies of floppy molecules are rough. All the methods share these terms, and the spin–orbit shift.", "charges_and_bond_orders": "Intrinsic charges and spin populations come from the DFT code's own form of intrinsic atomic orbitals, and bond orders are Wiberg–Mayer indices in similar orbitals.", "spin_orbit_coupling": "Only degenerate radicals' first-order lowering is counted, from their PBE0 orbitals, or for a free atom from the DFT code's built-in PBE atom."}, "check_against_measurements": "This reaction counts as unchecked, as the check had too few cases like it. On 30 measured exchange enthalpies (nearly all the mean, per ligand, of replacing all of a centre's halides, methyls or hydrides with HF or water), ωB97M-V is off by a mean of 5 kJ/mol (11%), and passes the marks that were set beforehand.", "check_of_the_search": "Of 139 random reactions that were searched again, with 2.5 times the effort and other random starts, 0 of 263 species and 2 of 32 saddles came out over 4 kJ/mol lower. The largest fall in a barrier was 41 kJ/mol (13%). The reaction enthalpies moved by a mean of 0.1 kJ/mol (0.04%). That leaves out 1 whose repeat hadn't ended.", "products_less_reactants": {"enthalpy_at_298_K_kJ_per_mol": {"ωB97M-V": 1.3, "PBE0-D3(BJ)": 5.7, "r²SCAN-D4": -4.2, "ωB97M(2)": -0.6, "CCSD(T)": 1.0}, "agreement": "The 5 values disagree on its sign. They span 10 kJ/mol.", "its_parts_kJ_per_mol": {"ωB97M-V electronic energy": 12.4, "spin–orbit shift": 0.0, "PBE0-D3(BJ) zero-point energy": -13.5, "heating to 298 K": 2.4}, "PBE0-D3(BJ)_entropy_at_298_K_J_per_mol_K": -5, "ωB97M-V_Gibbs_energy_at_1_bar_kJ_per_mol": {"298 K": 3, "500 K": 4, "700 K": 4}, "D3(BJ)_dispersion's_part_of_PBE0's_value_kJ_per_mol": -1.9}, "barrier": {"path": "One step, in the reactant's spin, in which one molecule of the co-reactant binds to the centre, and passes a hydrogen to the leaving ligand's donor atom. No other mechanism was searched, and one may be faster. Any complex of the two reactants isn't calculated here. Where a Lewis acid meets a base such as NH3 or H2O, the barrier from their complex can be higher by 100 kJ/mol or more.", "search": "It's the lowest found in 16 tries with the learned potential OrbMol-v2, refined in PBE0-D3(BJ). It was followed downhill to both sides in PBE0-D3(BJ) too.", "check_against_measurements": "This kind of step is unchecked, as the check had no such case. A check on 9 measured activation energies (of β-hydride elimination from alkyls of B, Al and Ga, and of the decay of SiH4, Si2H6 and GeH4) missed its marks, as only 5 gave a saddle in PBE0. With ωB97M-V added for such saddles, 9 of the same cases give one, and ωB97M-V is off by a mean of 10 kJ/mol (6.3%), and most on Si2H6, whose saddle lies under its products. Its changes between like molecules are 83% off, and too few are clear for a verdict.", "from_the_separate_reactants_to_the_saddle_without_tunnelling": {"enthalpy_at_298_K_kJ_per_mol": {"ωB97M-V": 199.5, "PBE0-D3(BJ)": 187.8, "r²SCAN-D4": 180.6, "ωB97M(2)": 205.2, "CCSD(T)": 210.7}, "agreement": "The 5 values agree on its sign. They span 30 kJ/mol, or 15% of ωB97M-V's.", "its_parts_kJ_per_mol": {"ωB97M-V electronic energy": 210.7, "spin–orbit shift": 0.0, "PBE0-D3(BJ) zero-point energy": -6.5, "heating to 298 K": -4.7}, "PBE0-D3(BJ)_entropy_at_298_K_J_per_mol_K": -125, "ωB97M-V_Gibbs_energy_at_1_bar_kJ_per_mol": {"298 K": 237, "500 K": 263, "700 K": 288}, "D3(BJ)_dispersion's_part_of_PBE0's_value_kJ_per_mol": -6.2}, "saddle_in_PBE0-D3(BJ)": {"imaginary_wavenumber_cm⁻¹": 1388, "breaking": [{"bond": "O–H", "length_Å": 1.166, "order": 0.43}, {"bond": "Ge–H", "length_Å": 1.913, "order": 0.38}], "forming": [{"bond": "H–H", "length_Å": 1.073, "order": 0.35}, {"bond": "Ge–O", "length_Å": 2.051, "order": 0.42}], "moving_hydrogen's_intrinsic_charge_e": 0.28, "centre's_intrinsic_charge_e": 0.52, "atoms_Å": "Ge 0.000 0.000 0.000; H 0.008 -1.394 -0.635; H 0.795 0.108 1.299; H -1.454 -0.669 1.047; Ge 0.996 1.528 -1.624; H 1.199 2.928 -1.044; H 2.358 0.987 -2.074; H 0.114 1.656 -2.873; O -1.695 1.153 -0.022; H -1.912 0.197 0.608; H -2.157 1.194 -0.867"}}, "rates": {"method": "Transition-state theory for this one path, with no tunnelling or recrossing, for a free precursor molecule in 100 Pa of the co-reactant. It's capped where the step or its reverse would outrun the collisions of hard spheres 5 Å across. Where the two bind by over about 90 kJ/mol, most of the precursor can be held as their complex, and reacts more slowly than this. It's the forward rate alone, in the high-pressure limit, so a small molecule at a reactor's pressure can be far slower, and a surface far faster. The rates aren't checked against measurements, and an error of 10 kJ/mol changes one 8-fold at 300 °C. The methods share their entropies, whose error can be tenfold too, and isn't in the spread.", "200 °C": {"log10_of_the_rate_per_s": {"ωB97M-V": -18.6, "PBE0-D3(BJ)": -17.3, "r²SCAN-D4": -16.5, "ωB97M(2)": -19.2, "CCSD(T)": -19.8}, "spread_across_methods_in_powers_of_ten": 3.3, "in_ωB97M-V": {"set_by": "the saddle", "ΔH_kJ_per_mol": 200, "log10_of_the_prefactor_of_exp(−ΔH/RT)_per_s": 3.4}}, "300 °C": {"log10_of_the_rate_per_s": {"ωB97M-V": -14.7, "PBE0-D3(BJ)": -13.6, "r²SCAN-D4": -13.0, "ωB97M(2)": -15.2, "CCSD(T)": -15.7}, "spread_across_methods_in_powers_of_ten": 2.7, "in_ωB97M-V": {"set_by": "the saddle", "ΔH_kJ_per_mol": 200, "log10_of_the_prefactor_of_exp(−ΔH/RT)_per_s": 3.6}}, "400 °C": {"log10_of_the_rate_per_s": {"ωB97M-V": -11.9, "PBE0-D3(BJ)": -11.0, "r²SCAN-D4": -10.5, "ωB97M(2)": -12.4, "CCSD(T)": -12.8}, "spread_across_methods_in_powers_of_ten": 2.3, "in_ωB97M-V": {"set_by": "the saddle", "ΔH_kJ_per_mol": 201, "log10_of_the_prefactor_of_exp(−ΔH/RT)_per_s": 3.7}}}, "species": [{"species": "Ge2H6", "name": "digermane", "formula": "H6Ge2", "spin": "singlet", "starts_relaxed": {"by the learned potential": 16, "by DFT, until clearly higher": 4}, "in_PBE0-D3(BJ)": {"bonds_to_the_centre": [{"ligand": "H", "count": 3, "distances_Å": {"Ge–H": 1.528}, "bond_order": 0.97, "relaxed_force_constant_N_per_m": 267, "ligand's_intrinsic_charge_e": -0.07}, {"ligand": "GeH3", "count": 1, "distances_Å": {"Ge–Ge": 2.407}, "bond_order": 1.0, "relaxed_force_constant_N_per_m": 157, "ligand's_intrinsic_charge_e": 0.0}], "angles_degrees": {"Ge–Ge–H": [110], "H–Ge–H": [109]}, "centre's_charge_e": {"intrinsic": 0.21, "Bader": 1.01}, "dipole_moment_D": 0.0, "highest_filled_level_eV": -8.16, "orbital_gap_eV": 7.85, "zero_point_energy_kJ_per_mol": 121.1, "entropy_at_298_K_J_per_mol_K": 299, "strongest_harmonic_infrared_bands_[cm⁻¹,km/mol]": [[359, 33], [755, 451], [893, 123], [2136, 152], [2154, 460]], "atoms_Å": "Ge 0.000 0.000 0.000; H 0.716 -0.755 -1.120; H -1.397 0.384 -0.487; H -0.142 -0.933 1.202; Ge 1.244 1.969 0.609; H 1.383 2.902 -0.593; H 2.642 1.585 1.092; H 0.530 2.723 1.731"}}, {"species": "H2O", "name": "water", "formula": "H2O", "smiles": "O", "spin": "singlet"}, {"species": "GeH2(GeH3)(OH)", "name": "(germyl)(hydroxy)germane", "formula": "H6Ge2O", "spin": "singlet", "starts_relaxed": {"by the learned potential": 24, "by DFT, until clearly higher": 3}, "in_PBE0-D3(BJ)": {"bonds_to_the_centre": [{"ligand": "H", "count": 1, "distances_Å": {"Ge–H": 1.537}, "bond_order": 0.92, "relaxed_force_constant_N_per_m": 257, "ligand's_intrinsic_charge_e": -0.11}, {"ligand": "H", "count": 1, "distances_Å": {"Ge–H": 1.526}, "bond_order": 0.95, "relaxed_force_constant_N_per_m": 271, "ligand's_intrinsic_charge_e": -0.08}, {"ligand": "GeH3", "count": 1, "distances_Å": {"Ge–Ge": 2.418}, "bond_order": 0.94, "relaxed_force_constant_N_per_m": 152, "ligand's_intrinsic_charge_e": -0.03}, {"ligand": "OH", "count": 1, "distances_Å": {"Ge–O": 1.787}, "bond_order": 0.81, "relaxed_force_constant_N_per_m": 363, "ligand's_intrinsic_charge_e": -0.43}], "angles_degrees": {"Ge–Ge–H": [111, 113], "Ge–Ge–O": [110], "H–Ge–H": [110], "H–Ge–O": [103, 109]}, "centre's_charge_e": {"intrinsic": 0.66, "Bader": 1.33}, "dipole_moment_D": 1.43, "highest_filled_level_eV": -7.73, "orbital_gap_eV": 7.14, "zero_point_energy_kJ_per_mol": 138.0, "entropy_at_298_K_J_per_mol_K": 352, "strongest_harmonic_infrared_bands_[cm⁻¹,km/mol]": [[171, 99], [674, 225], [754, 235], [2102, 133], [2159, 257]], "atoms_Å": "Ge 0.000 0.000 0.000; H 1.306 -0.790 -0.180; H -0.025 1.199 -0.944; Ge -0.326 0.632 2.311; H 0.853 1.476 2.796; H -0.418 -0.620 3.183; H -1.613 1.438 2.469; O -1.367 -1.001 -0.568; H -1.406 -1.852 -0.129"}}, {"species": "H2", "name": "hydrogen", "formula": "H2", "smiles": "[H][H]", "spin": "singlet"}], "run_times": ["search over shapes, conformers and spins, with the learned potential OrbMol-v2, 4 runs (2 to 9 atoms): 10 to 38 s each on 4 vCPUs (AMD EPYC).", "PBE0-D3(BJ) relaxations and vibrations, in the DFT code, 4 runs (2 to 9 atoms): 3 to 313 s each on 4 vCPUs (AMD EPYC).", "single points in four functionals, with PBE0's charges and bond orders, in the DFT code, 5 runs (2 to 11 atoms): 10 to 84 s each on 4 vCPUs (AMD EPYC).", "CCSD(T) in a triple-zeta basis, and MP2 in a quadruple-zeta one, in the DFT code, 2 runs (8 to 9 atoms): 24 to 41 s each on 8 vCPUs (AMD EPYC).", "CCSD(T) in a triple-zeta basis, and MP2 in a quadruple-zeta one, in the DFT code, 2 runs (2 to 3 atoms): 3 s each on 4 vCPUs (AMD EPYC).", "search for the saddle point, with the learned potential OrbMol-v2 (11 atoms): 152 s on 4 vCPUs (AMD EPYC).", "PBE0-D3(BJ) saddle search and vibrations, in the DFT code (11 atoms): 390 s on 4 vCPUs (AMD EPYC).", "CCSD(T) in a triple-zeta basis, and MP2 in a quadruple-zeta one, in the DFT code (11 atoms): 34 s on 16 vCPUs (AMD EPYC)."]}